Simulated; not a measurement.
{"formula": "Sr2ScRhO5", "space_group": "Cmc2_1", "property": "band gap", "method": {"name": "HSE06, without phonons or spin–orbit coupling, but for the values that name the coupling", "program": "dft", "known_error": "In our tests on 13 compounds of Ru, Rh or Os without moments, to which it gave under 2.3 eV, HSE06's gap was always wider than the measured one, by 0.35 eV on average."}, "notes": ["If this gap lies between the filled and the empty d levels of Rh, excitations within that shell can absorb light far below it.", "HSE06's band edges were sought on its k-mesh, at points where the ground state's bands lie at or near their edges, and where its own levels pointed to a narrower gap. So a place that symmetry doesn't fix is usually taken from those bands, and is only rough.", "Coordinates of k are in the reciprocal axes of the conventional cell."], "values": {"band_gap_eV": 2.9, "gap_type": "indirect", "valence_top_at": "near k = (0.48, 0, 0)", "conduction_bottom_at": "near k = (0.39, 1, 0)", "least_direct_gap_eV": 2.97, "least_direct_gap_at": "near k = (0.4, 0, 0)", "band_gap_with_spin_orbit_eV": 2.9}, "structure": {"cell": {"a": 3.411, "b": 13.345, "c": 10.604}, "sites": [["Sr", "4a", 0, 0.1055, 0], ["Sr", "4a", 0, 0.1411, 0.383], ["Sc", "4a", 0, 0.4627, 0.2158], ["Rh", "4a", 0, 0.2182, 0.6567], ["O", "4a", 0, 0.0645, 0.6255], ["O", "4a", 0, 0.2807, 0.0366], ["O", "4a", 0, 0.3063, 0.2752], ["O", "4a", 0, 0.3777, 0.6789], ["O", "4a", 0, 0.4989, 0.3938]], "relaxed_in": "r²SCAN", "starting_structure": "a calculated one from the Alexandria database"}, "ground_state": {"method": "r²SCAN", "program": "dft", "energy_above_hull_meV_per_atom": 117, "band_gap_eV": 1.36, "magnetic_order": "none"}, "notes_on_the_results": {"notes": ["At their nearest, the two edges' k-points lie 0.23 Å⁻¹ apart.", "Spin–orbit coupling doesn't change the gap in r²SCAN on this structure, and so is taken not to change HSE06's."]}, "run_times": {"this_property": ["HSE06 single point with band energies (18 atoms, 80 k-points, bands at 2 k-points): 47 s on 16 vCPUs (AMD EPYC).", "r²SCAN+SOC single point with band energies (18 atoms, 81 k-points, with a search for the band edges over many further k-points): 49 s on 16 vCPUs (AMD EPYC).", "Together these used 26 vCPU-minutes.", "Of these, the runs added for a study of the band edges with spin–orbit coupling (methods run: r²SCAN+SOC) used 13 vCPU-minutes.", "A calculation may also rest on runs that weren't added for it."]}}